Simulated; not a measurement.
{"series": "Permittivity and gap: perovskite AZrO₃ with 1 Ga for Zr and 1 Ta for Zr in 8 formula units, in the lowest arrangement found, stress-free", "what_changes": "A", "about": "These values are gathered from the members' own records, and the series may have further members that aren't given here. A pair of members is compared in the methods that have both. The methods disagree on it if two put it in opposite orders, each by more than any stated margin, and it's otherwise too close to tell if one is within that margin. Signs are counted likewise. A percentage is null where the mean size is within the margin. Agreement between methods doesn't show that they're right.", "quantities": [{"quantity": "1000 over the mean static permittivity", "methods_and_checks": ["DFT in VASP at 0 K, in small ordered cells, from structures that the learned potential PET-MAD proposed. Each functional has its own relaxations. A ferroelectric cell's permittivity is that of one frozen domain. So a dopant or strain that makes it more polar can lower it here, and yet raise it at room temperature, by bringing the Curie point nearer. No such permittivity has a check against measurements. Of the checks against measurements that bear on such cells, r²SCAN+rVV10 passed 2 and missed 1, as the members' records say. It missed the check of changes with doping and alloying. A doped cell is one arrangement in one shape of cell, either of which can decide the sign of a change."], "members": [{"member": "Ba", "note": "Its own record lists a doubt.", "r²SCAN+rVV10": 21.6, "PBEsol": 19.1, "LDA": 21.7}, {"member": "Sr", "note": "As the cell repeats, its added Ta and Ga atoms form endless rows of sites under 4 Å apart.", "r²SCAN+rVV10": 26.7, "PBEsol": 24.8, "LDA": 28.3}], "agreement": {"margin": 0.4, "all methods": {"on_each_member's_sign": {"agree": 2, "disagree": 0}, "on_each_pair's_order": {"agree": 1, "disagree": 0}}, "PBEsol against r²SCAN+rVV10": {"on_each_member's_sign": {"agree": 2, "disagree": 0}, "on_each_pair's_order": {"agree": 1, "disagree": 0}, "mean_difference": -2.2, "mean_absolute_difference_as_percent_of_the_mean_size": 9.1, "mean_absolute_difference_in_changes_between_members_as_percent_of_their_mean_size": 11.8}, "LDA against r²SCAN+rVV10": {"on_each_member's_sign": {"agree": 2, "disagree": 0}, "on_each_pair's_order": {"agree": 1, "disagree": 0}, "mean_difference": 0.85, "mean_absolute_difference_as_percent_of_the_mean_size": 3.5, "mean_absolute_difference_in_changes_between_members_as_percent_of_their_mean_size": 29.4}}}, {"quantity": "the permittivity between fields of ±1 MV/cm along the most polarisable axis", "methods_and_checks": ["DFT in VASP at 0 K, in small ordered cells, from structures that the learned potential PET-MAD proposed. Each functional has its own relaxations. For such cells it has no check against measurements. A doped cell is one arrangement in one shape of cell, either of which can decide the sign of a change."], "members": [{"member": "Ba", "note": "Its own record lists a doubt.", "r²SCAN+rVV10": 48.7, "PBEsol": 53.9, "LDA": 46.1}, {"member": "Sr", "note": "As the cell repeats, its added Ta and Ga atoms form endless rows of sites under 4 Å apart.", "r²SCAN+rVV10": 42.7, "PBEsol": 44.4, "LDA": 38.8}], "agreement": {"margin": 1.4, "all methods": {"on_each_member's_sign": {"agree": 2, "disagree": 0}, "on_each_pair's_order": {"agree": 1, "disagree": 0}}, "PBEsol against r²SCAN+rVV10": {"on_each_member's_sign": {"agree": 2, "disagree": 0}, "on_each_pair's_order": {"agree": 1, "disagree": 0}, "mean_difference": 3.45, "mean_absolute_difference_as_percent_of_the_mean_size": 7.5, "mean_absolute_difference_in_changes_between_members_as_percent_of_their_mean_size": 58.3}, "LDA against r²SCAN+rVV10": {"on_each_member's_sign": {"agree": 2, "disagree": 0}, "on_each_pair's_order": {"agree": 1, "disagree": 0}, "mean_difference": -3.25, "mean_absolute_difference_as_percent_of_the_mean_size": 7.1, "mean_absolute_difference_in_changes_between_members_as_percent_of_their_mean_size": 21.7}}}, {"quantity": "the gap, in eV", "methods_and_checks": ["DFT in VASP at 0 K, in small ordered cells, from structures that the learned potential PET-MAD proposed. Each functional has its own relaxations, but for the hybrids and any G₀W₀, which are on the r²SCAN+rVV10 structures. Of the checks against measurements that bear on such cells, HSE06 passed 1 and missed none, as the members' records say. A doped cell is one arrangement in one shape of cell, either of which can decide the sign of a change."], "members": [{"member": "Ba", "note": "Its own record lists a doubt.", "r²SCAN+rVV10": 3.37, "PBEsol": 2.9, "LDA": 2.9, "HSE06": 4.38, "dielectric-dependent hybrid": 4.69}, {"member": "Sr", "note": "As the cell repeats, its added Ta and Ga atoms form endless rows of sites under 4 Å apart.", "r²SCAN+rVV10": 3.82, "PBEsol": 3.35, "LDA": 3.37, "HSE06": 4.87, "dielectric-dependent hybrid": 5.3}], "agreement": {"margin": 0.02, "all methods": {"on_each_member's_sign": {"agree": 2, "disagree": 0}, "on_each_pair's_order": {"agree": 1, "disagree": 0}}, "PBEsol against r²SCAN+rVV10": {"on_each_member's_sign": {"agree": 2, "disagree": 0}, "on_each_pair's_order": {"agree": 1, "disagree": 0}, "mean_difference": -0.47, "mean_absolute_difference_as_percent_of_the_mean_size": 13.1, "mean_absolute_difference_in_changes_between_members_as_percent_of_their_mean_size": 0.0}, "LDA against r²SCAN+rVV10": {"on_each_member's_sign": {"agree": 2, "disagree": 0}, "on_each_pair's_order": {"agree": 1, "disagree": 0}, "mean_difference": -0.46, "mean_absolute_difference_as_percent_of_the_mean_size": 12.8, "mean_absolute_difference_in_changes_between_members_as_percent_of_their_mean_size": 4.4}, "HSE06 against r²SCAN+rVV10": {"on_each_member's_sign": {"agree": 2, "disagree": 0}, "on_each_pair's_order": {"agree": 1, "disagree": 0}, "mean_difference": 1.03, "mean_absolute_difference_as_percent_of_the_mean_size": 28.7, "mean_absolute_difference_in_changes_between_members_as_percent_of_their_mean_size": 8.9}, "dielectric-dependent hybrid against r²SCAN+rVV10": {"on_each_member's_sign": {"agree": 2, "disagree": 0}, "on_each_pair's_order": {"agree": 1, "disagree": 0}, "mean_difference": 1.4, "mean_absolute_difference_as_percent_of_the_mean_size": 38.9, "mean_absolute_difference_in_changes_between_members_as_percent_of_their_mean_size": 35.6}}}]}